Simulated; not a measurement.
{"formula": "RbSn2MoF8", "space_group": "P-1", "property": "effective masses", "method": {"name": "r²SCAN+U without spin–orbit coupling or phonons, as the bare bands' conductivity masses, averaged over each edge's carriers at 300 K", "program": "The DFT code and BoltzTraP2 26.3.1"}, "notes": ["A carrier's mass is the harmonic mean over directions.", "The distance to the next band is the least at one k-point, among the states within 0.1 eV of the edge.", "Spin–orbit coupling on its heavy atoms can change the masses markedly.", "The moments are held in their order, which a real crystal may have lost at 300 K. Another order, even of nearly the same energy, can halve or double a heavy mass.", "Values are capped at 50 mₑ. A heavier mass is only rough, and the interpolation's noise can make it far too light.", "These masses can depend strongly on the U, and with the same U two codes differed by a quarter in one of our tests. Real carriers in such a crystal may hop as small polarons, which are left out.", "The remaining notes are on the crystal's structure and ground state.", "The gap in r²SCAN+U may be too narrow, but a U on Mo or W can also open a gap in a crystal that is really a metal.", "r²SCAN+U can choose the wrong magnetic order, or give one to a crystal that really has none."], "caution": "Some of these results are doubtful; see the notes after them.", "structure": {"cell": {"a": 5.045, "b": 5.921, "c": 7.916, "alpha": 97.29, "beta": 115.48, "gamma": 90.48}, "sites": [["Rb", "1a", 0, 0, 0], ["Sn", "2i", 0.4065, 0.4766, 0.7469], ["Mo", "1b", 0, 0, 0.5], ["F", "2i", 0.0309, 0.2676, 0.7139], ["F", "2i", -0.0065, 0.7276, 0.6359], ["F", "2i", 0.4435, 0.0763, 0.661], ["F", "2i", 0.368, 0.673, -0.0089]], "relaxed_in": "r²SCAN+U (U = 2.7 eV on Mo)", "starting_structure": "a calculated one from the Alexandria database"}, "values": {"electron_mass_mₑ": 0.88, "electron_masses_by_direction_mₑ": {"at 18° from the normal to the bc plane": 0.64, "at 19° from b": 0.98, "at 9° from c": 1.2}, "electron_density_of_states_mass_mₑ": 0.91, "effective_density_of_conduction_states_at_300_K_per_cm3": 2.2e+19, "distance_to_the_next_conduction_band_of_its_spin_eV": 0.38, "hole_mass_mₑ": 23, "hole_masses_by_direction_mₑ": {"at 4° from [110]": 13, "at 6° from the normal to the ab plane": 25, "at 14° from [1−10]": "over 50"}, "hole_density_of_states_mass_mₑ": 13, "effective_density_of_valence_states_at_300_K_per_cm3": 1.2e+21, "distance_to_the_next_valence_band_of_its_spin_eV": 0.25}, "ground_state": {"method": "r²SCAN+U", "program": "dft", "energy_above_hull_meV_per_atom": 42, "magnetic_order": "antiferromagnetic", "kind_of_order_is_decided_in_this_method": false}, "notes_on_the_results": {"notes": ["Holes: 12.9 mₑ at 4° from [110], 24.9 at 6° from the normal to the ab plane and 96 at 14° from [1−10], with a harmonic mean of 23.4. Their density-of-states mass, with all bands and valleys, is 12.8 mₑ. At the edge's own wavevector, the next band of its spin lies 0.50 eV lower. Among the states within 0.1 eV of the edge, that vertical distance falls to about 0.25 eV.", "The magnetic cell is twice as large as the crystal's primitive cell. That folds the bands, so the next band can be the same one, brought from another wavevector.", "The remaining notes are on the crystal's structure and ground state.", "The crystal's relaxation moved far from the starting structure.", "Started from a learned potential's guess instead, DFT relaxes the crystal into another form, with space group P-1 and 17.45 Å³ per atom, which is 4 meV per atom lower."], "on_the_method": {"known_error": "We have no test on magnets or on bands as narrow as its holes', whose masses depend strongly on the functional and the U, and whose real carriers often hop as small polarons."}}, "run_times": {"this_property": ["r²SCAN+U single point with band energies, 5 runs (24 atoms, 96 k-points, spin-polarised): from 37 s (bands at 264 k-points) to 2.4 min (bands at 74 k-points) on 16 vCPUs, summing to 7.2 min.", "BoltzTraP2, band interpolation and Boltzmann transport (24 atoms, 8 bands, 584 irreducible k-points): 7 s on 4 vCPUs (Intel Xeon).", "Together these used 1.9 vCPU-hours."]}}